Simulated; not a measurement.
{"formula": "Sr3Zn4Ge4", "space_group": "Immm", "property": "Bader charges", "method": {"name": "r²SCAN, with Bader's analysis of the density", "program": "our DFT code", "known_error": "In our tests on over 100 crystals, our DFT code's and VASP's mean charges of an element differed by 0.01 e in the median, and by about 0.3 e at most, in perchlorates, where our DFT code's match a calculation with all the electrons."}, "notes": ["Sites are numbered by element in the order of the structure's list, and are given only where an element's atoms differ by 0.05 e or more.", "A Bader charge is not an oxidation state: in a salt it's usually smaller, and in an alloy it also counts how the atoms share the space.", "Our own script averages the atoms' charges, and gives any maximum of the density on a bond between two like atoms of a non-metal or metalloid to those atoms.", "Electrons between the atoms, as in an electride, count as an atom's unless the density has a maximum there."], "caution": "The crystal's structure or ground state is in some doubt; see the notes after the results.", "structure": {"cell": {"a": 4.68, "b": 6.855, "c": 14.71}, "sites": [["Sr", "2a", 0, 0, 0], ["Sr", "4j", 0.5, 0, 0.3715], ["Zn", "8l", 0, 0.3105, 0.336], ["Ge", "4h", 0, 0.1838, 0.5], ["Ge", "4i", 0, 0, 0.22]], "relaxed_in": "r²SCAN", "starting_structure": "a calculated one from the Alexandria database"}, "values": {"mean_charges_e": {"Sr": 1.33, "Zn": 0.05, "Ge": -1.04}, "charges_of_unlike_sites_e": {"Ge1": -1.13, "Ge2": -0.96}, "mean_basin_volumes_Å3": {"Sr": 18.6, "Zn": 17.6, "Ge": 27.4}}, "ground_state": {"method": "r²SCAN", "program": "our DFT code", "energy_above_hull_meV_per_atom": 64, "magnetic_order": "none"}, "notes_on_the_results": {"notes": ["The remaining notes are on the crystal's structure and ground state.", "Another structure of this formula, one from Alexandria in space group Immm too but with its atoms arranged differently, lies 59 meV per atom below the crystal."]}, "run_times": {"this_property": ["Our DFT code, r²SCAN single point with Bader charges (11 atoms, 432 k-points): 12 s on 16 vCPUs (AMD EPYC)."]}}